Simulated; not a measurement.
{"property": "XPS core-level shifts at a defect", "host": "litharge-type SnO", "formula": "SnO", "space_group": "P4/nmm", "defect": "F on a site of O", "symbol": "F_O(+1)", "charge": 1, "series": ["Core-level shifts of the host's atoms around a guest on a site of O in litharge-type SnO"], "method": "Every value is calculated by DFT, and not measured, in the plane-wave PAW program VASP 6.6.1. The cell has 120 sites, on a lattice from r²SCAN in our DFT code, with one mean-value k-point, a cutoff of 410 eV and the PAW files F, O and Sn_d. The start is the lowest state of this charge in an earlier search of many sites, shapes and spins, in r²SCAN and HSE06. Its relaxation is in the meta-GGA r²SCAN, as a closed shell. That state's bonds, charges and core levels are used to choose at most three atoms, within 5.5 Å of the defect. On that structure, r²SCAN, the screened hybrid HSE06 and the GGA PBEsol give each one's binding energy as the difference of two total energies (ΔSCF), without and with a whole core hole. Its electron leaves the cell, the valence electrons relax, and the atoms and the other core electrons are held. The hole has no spin, and there is no spin–orbit coupling. Such an energy holds a constant of the PAW file, so only its shift is given, from a reference in the same supercell. Our own code aligns each cell with the perfect one by its far atoms' core levels, and takes out the potential of a charged defect's images, as Kumagai and Oba's point charges (Phys. Rev. B 89, 195205) in the crystal's calculated static permittivity. Bader charges are from critic2, with the smooth valence density summed in the whole density's basins, so they can differ from all-electron ones. The warm-ups start from neutral atoms' density, which in a charged cell draws a harmless warning from VASP's mixer (BRMIX).", "definitions": "A positive shift is to a higher binding energy. It's that between two peaks of one sample, with one Fermi level, in the limit of few defects. A defect that moves the Fermi level also moves all the peaks together, which isn't counted. A charged defect's own potential is counted, with no screening by free carriers or by a nearby defect of the other sign. The initial-state part is from the Kohn–Sham core level in the ground state, and the screening part is the rest, which is negative where the electrons screen the hole better than at the reference. The final state is the one that an SCF with a closed shell reached, and there are no satellites, widths or intensities. Few atoms lie beside a dilute defect, so a shift doesn't show that its peak could be seen. A small v is a vacancy.", "lab_check": "This method missed its lab check, whose mark was a mean miss of 25%. On 36 shifts of a host's atom with one or two known bonds changed, r²SCAN's mean miss was 0.63 eV, or 56% of the measured shifts' mean size (59% in HSE06 and 52% in PBEsol). Of the 34 that were measured at 0.3 eV or more, it gave 33 the right sign and 1 almost no shift, but it gave the smaller shift of Si–H in silicon the wrong sign. All are lines of O, C, Si, Ge or As, so no metal's line was checked, and none was measured at a lone defect in a bulk crystal. They are of the same bond at a surface, at an interface or in a film, where its strain, screening and charge differ. Our shift was too large in 13 of the 14 where our defect was charged (mostly O–H), and too small in 15 of the 22 where it was neutral. On 6 shifts between two forms of a guest, mostly in heavily doped or implanted samples, r²SCAN's mean miss was 2.55 eV (89%), with every sign right. Most of that miss is from two shifts in SiO₂ between forms of opposite charge, which it made about 2.5 times too large.", "known_error": "In our tests in r²SCAN, a cell about twice as large moved 35 shifts at 16 charged defects by a mean 0.02 eV (1.5% of their mean size) and at most 0.08, and 12 shifts at 6 neutral ones by a mean 0.04 eV (6%) and at most 0.15, at a deep defect in silicon. A cutoff of 600 eV with harder PAW files for the light elements moved 20 shifts by a mean 0.01 eV (0.7%). Like atoms' core levels in the perfect cells differ by up to 0.04 eV, and mostly by under 0.01, so a shift of under 0.1 eV means little. Searching 61 defects again, with three times the random moves, found a lower state at 7 of their 183 stable charges (4%).", "notes": ["F's own line isn't given, as this defect is the reference for F's other forms in this crystal."], "lines": [{"line": "Sn 3d", "atom": "Sn3", "which": "the Sn whose bonds the defect changes most, or one of several such, which is on or near a site of its own, 2.4 Å from the nearest part of the defect", "neighbours_in_r²SCAN": "3 O at 2.14 to 2.23 Å and 1 F at 2.37 Å", "Bader_charge_in_r²SCAN_e": 1.33, "against": "the line of Sn in the perfect crystal", "shift_eV": {"r²SCAN": 0.39, "HSE06": 0.4, "PBEsol": 0.37}, "agreement_between_methods": "The three methods agree on the sign. They span 0.03 eV, or 8% of their mean size.", "parts_in_r²SCAN_eV": {"initial_state": 0.39, "screening": 0.0}, "alignment_and_images_included_in_r²SCAN_eV": 0.16, "reference_sites_in_r²SCAN": [{"neighbours": "4 O at 2.23 Å", "Bader_charge_e": 1.32}]}, {"line": "O 1s", "atom": "O13", "which": "of the O at and around the defect, the one with the largest initial-state shift, which is on or near a site of its own, 3.9 Å from the nearest part of the defect", "neighbours_in_r²SCAN": "4 Sn at 2.15 to 2.26 Å", "Bader_charge_in_r²SCAN_e": -1.31, "against": "the line of O in the perfect crystal", "shift_eV": {"r²SCAN": 0.33, "HSE06": 0.34, "PBEsol": 0.31}, "agreement_between_methods": "The three methods agree on the sign. They span 0.03 eV, or 9% of their mean size.", "parts_in_r²SCAN_eV": {"initial_state": 0.3, "screening": 0.03}, "alignment_and_images_included_in_r²SCAN_eV": 0.15, "reference_sites_in_r²SCAN": [{"neighbours": "4 Sn at 2.23 Å", "Bader_charge_e": -1.32}]}], "structure_in_r²SCAN": {"shape": "One F lies on a 4-fold site of O, with 4 Sn at 2.37 to 2.38 Å and 4 O at 2.62 to 2.63 Å.", "largest_force_eV_per_Å": 0.02, "triplet_above_the_closed_shell_at_this_structure_and_k_point_eV": 0.79, "nearest_and_most_shifted_atoms": {"columns": "atom, x, y and z (Å from the defect's middle), Bader charge (e), and initial-state shift (eV; O 1s and Sn 3d) from its own site in the perfect crystal, or for one of the defect's own atoms from its reference", "rows": ["F1 0.000 0.000 0.000 -0.84 –", "Sn2 0.005 -2.054 -1.180 +1.33 +0.39", "Sn3 2.033 0.009 1.217 +1.33 +0.39", "Sn4 -0.010 2.057 -1.180 +1.33 +0.39", "Sn5 -2.040 -0.008 1.219 +1.33 +0.39", "O6 1.852 -1.854 0.029 -1.31 +0.24", "O7 -1.856 1.853 0.029 -1.31 +0.24", "O8 1.846 1.876 0.018 -1.31 +0.26", "O9 -1.851 -1.873 0.019 -1.31 +0.26", "O10 3.825 0.012 0.045 -1.31 +0.29", "O11 -3.832 -0.011 0.049 -1.31 +0.29", "O12 0.015 -3.853 -0.006 -1.31 +0.30", "O13 -0.021 3.853 -0.004 -1.31 +0.30", "Sn14 1.896 0.003 -3.775 +1.32 +0.11", "Sn15 -1.898 -0.002 -3.775 +1.32 +0.11", "Sn16 0.001 -1.902 3.822 +1.32 +0.11"]}, "primitive_cell_Å": ["3.8079 0.0000 0.0000", "0.0000 3.8079 0.0000", "0.0000 0.0000 4.9387"], "supercell_matrix": [[-1, -2, 2], [2, 1, 2], [-2, 3, 0]], "nearest_image_Å": 13}, "run_times": ["r²SCAN relaxation in VASP, with core levels and a triplet's single point (120 atoms): 728 s on 16 vCPUs (AMD EPYC).", "r²SCAN relaxation of the perfect cell in VASP, with core levels (120 atoms): 358 s on 16 vCPUs (Intel Xeon).", "r²SCAN single point in VASP, and its Bader charges in critic2, 2 runs (120 atoms): 302 to 309 s each on 16 vCPUs (AMD EPYC, Intel Xeon).", "r²SCAN single points without a core hole and with each, in VASP, from a semilocal warm-up, 3 runs (120 atoms): 776 to 1,772 s each on 16 vCPUs (AMD EPYC, Intel Xeon).", "HSE06 single point without a core hole, in VASP, from a semilocal warm-up, 2 runs (120 atoms): 1,103 to 1,122 s each on 16 vCPUs (AMD EPYC).", "HSE06 single point with a core hole, in VASP, from a semilocal warm-up, 4 runs (120 atoms): 1,213 to 1,656 s each on 16 vCPUs (AMD EPYC, Intel Xeon).", "PBEsol single points without a core hole and with each, in VASP, from a semilocal warm-up, 3 runs (120 atoms): 269 to 373 s each on 16 vCPUs (AMD EPYC, Intel Xeon).", "PBEsol single point without a core hole, in VASP, from a semilocal warm-up (120 atoms): 191 s on 16 vCPUs (AMD EPYC)."]}